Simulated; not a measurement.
{"material": "amorphous SiO₂/largely crystalline HfO₂ with an oxide layer of 50% Ge and 50% Zr", "family": "dipole layers between amorphous silica and largely crystalline hafnia", "design": {"dopant": "Ge", "codopant": "Zr", "share": 50}, "added_cations_1e14_per_cm2": {"Ge": 3.63, "Zr": 3.63}, "method": "Learned potentials made this structure. NEP89 quenched the two films, and PET-MAD relaxed them, and then, with every mass set to 25 u, melted the middle of the stack at 5000 K, held it at 3200 K for 4.5 ps, cooled it to 1400 K in 9 ps and then to 100 K, and relaxed it. r²SCAN at 500 eV (PAW, Γ point, dipole correction) then relaxed it for up to 12 steps, towards 0.12 eV/Å. Atoms tagged 0 stayed where the potentials put them, and those tagged 2 moved as one body. The undoped stacks' and crystalline oxides' values were calculated beforehand in the DFT code, with the same PAW files. A threshold shift is the vacuum step of a blank, which is the same stack with a layer of HfO₂, less this stack's.", "check_against_measurements": "This method missed its check: for six elements, differences between mean shifts were 0.32 V off, where 0.25 was allowed and predicting no change gives 0.44. That supports a large change's direction, and not its size. The other quantities are unchecked. No measured shift was compared for Ge. No measured shift was compared for Zr.", "limits": "There is no silicon channel, gate metal or fixed charge, and the layer was put at the interface by hand. The potentials have no explicit long-range electrostatics. PET-MAD's energies favour large dipoles more than r²SCAN's do, so it probably exaggerates differences between layers. The slab's free faces can set its gap. The melt's height is fixed by an assumed volume for each oxide, which the added thickness mostly repeats.", "note": "This is one small glass. Its step scatters from glass to glass by 0.6 to 1.2 V, depending on the layer, so only the mean of many is a prediction. A state's shares are as the DFT code divides it among the atoms, and another division would give other shares.", "zero_of_the_shifts": "The blank only adds HfO₂ to HfO₂, which should shift nothing, yet its vacuum step lies 0.26 ± 0.05 V from that of the stack with no layer, for an unknown cause. So the zero of these shifts is unsure by about that much, and those from the blank were mostly more negative than the measured ones. This layer's mean shift is negative from the blank and positive from the stack with no layer, so the calculation doesn't show which way it moves a threshold.", "threshold_shift_of_all_cells_V": {"mean": -0.046, "standard_error": 0.062, "cells": 127, "mean_from_the_stack_with_no_layer": 0.218}, "r2SCAN": {"vacuum_step_hafnia_less_silica_eV": -0.096, "slab_gap_eV": 4.169, "highest_filled_state_shares": {"O": 0.95, "Si": 0.0, "Hf": 0.03, "Ge": 0.0, "Zr": 0.02}, "lowest_empty_state_shares": {"O": 0.67, "Si": 0.22, "Hf": 0.01, "Ge": 0.06, "Zr": 0.04}, "threshold_shift_V": -0.451, "largest_force_left_eV_per_angstrom": 0.104, "dopants": {"Ge": {"effective_coordination_number": 3.98, "oxygen_bond_angstrom": 1.751, "share_of_its_oxygens_on_Si": 0.47, "share_of_its_oxygens_on_Hf": 0.2}, "Zr": {"effective_coordination_number": 4.46, "oxygen_bond_angstrom": 2.021, "share_of_its_oxygens_on_Si": 0.19, "share_of_its_oxygens_on_Hf": 0.5}}, "Si_O_Si_bridges": 42, "oxygens_on_one_Si": 11, "O_O_bonds": 0}, "structure_from_the_learned_potentials": {"cell_angstrom": [10.5, 10.5, 29.0], "elements": "O O Si Si O O O O O Si O O O Si Si Si O O Si O Si O O Si O Si O Si O O O O O O O Si Si O Si O Si Si Si O O O Si Si O Si O O O O Si O O Si O O O O O O Si O O O O O Si O Hf O O O O Hf Hf Hf O O O O O Hf O Hf O Hf O O O O Hf Hf O O Hf O O O Hf Hf Hf O O O O Hf O O Hf O O Hf Hf O O O O O O O O Hf O Hf O O O O Hf O O O Hf Hf O Hf O O Hf O Ge Zr Zr Ge O O O O Zr O Ge Zr O O O O O O O O O O O Ge", "tags": "010111000101001111101011001110110110000000100001010000011011101101010011221212221111212121112222121211121222112221121122122111121112122122211212111111111111111111111111", "positions_angstrom": [[4.548, 9.423, 6.173], [9.868, 3.505, 9.231], [1.286, 8.733, 8.782], [0.421, 2.34, 9.699], [5.074, 1.129, 13.025], [3.605, 0.779, 10.758], [8.358, 1.677, 8.343], [8.595, 7.397, 7.637], [8.01, 4.345, 7.448], [4.099, 6.669, 10.077], [7.079, 8.586, 5.684], [10.168, 1.165, 10.529], [4.397, 6.359, 8.56], [4.321, 5.8, 7.064], [5.793, 8.1, 11.94], [4.005, 0.175, 12.274], [9.145, 9.071, 9.721], [8.906, 4.672, 12.245], [9.54, 6.029, 11.658], [0.946, 1.65, 8.325], [9.368, 7.557, 9.08], [2.76, 8.645, 8.095], [5.918, 1.294, 9.573], [2.947, 3.662, 11.233], [8.089, 6.135, 5.457], [7.242, 4.876, 6.104], [7.286, 8.666, 12.03], [4.367, 1.774, 9.696], [4.742, 9.289, 11.903], [6.336, 0.711, 5.201], [5.513, 7.192, 10.594], [2.841, 7.567, 10.658], [6.229, 2.314, 7.241], [5.458, 7.026, 13.079], [2.767, 3.669, 12.8], [0.662, 1.818, 6.714], [0.393, 9.435, 6.107], [3.767, 2.085, 8.175], [6.037, 2.273, 5.643], [2.039, 2.406, 6.139], [8.977, 3.139, 7.912], [6.831, 1.205, 8.241], [10.145, 10.041, 10.629], [0.237, 0.528, 5.808], [6.647, 10.227, 7.62], [4.456, 2.57, 5.502], [3.451, 2.866, 6.758], [8.691, 8.685, 12.85], [1.895, 8.942, 5.666], [2.164, 6.463, 11.691], [9.952, 2.892, 6.63], [6.951, 3.549, 5.132], [3.434, 4.455, 7.04], [9.718, 8.455, 5.514], [8.378, 7.651, 6.049], [4.303, 3.186, 10.501], [1.639, 3.089, 10.473], [3.227, 8.516, 6.521], [2.982, 10.409, 16.295], [0.686, 5.947, 11.494], [9.724, 9.73, 12.152], [3.613, 6.975, 6.193], [7.261, 5.552, 14.394], [3.22, 5.34, 10.892], [6.135, 9.835, 6.123], [8.917, 6.456, 10.201], [0.512, 7.299, 8.959], [9.341, 7.209, 12.742], [0.296, 9.447, 7.721], [5.799, 5.492, 6.498], [6.222, 5.476, 15.653], [1.145, 9.569, 10.164], [1.454, 0.203, 22.339], [5.289, 8.957, 21.86], [3.591, 2.073, 18.144], [0.086, 0.207, 23.812], [3.84, 3.696, 20.019], [9.292, 1.952, 23.439], [1.454, 7.203, 22.338], [9.292, 8.951, 23.442], [6.3, 7.0, 16.378], [8.824, 2.108, 18.166], [1.774, 4.106, 16.412], [8.905, 5.335, 17.91], [5.334, 7.206, 23.818], [7.601, 7.079, 18.197], [8.146, 0.202, 23.867], [4.877, 5.463, 19.805], [2.566, 1.953, 22.055], [10.095, 5.486, 19.804], [3.9, 0.122, 19.731], [1.281, 9.043, 18.275], [0.087, 7.206, 23.812], [8.146, 3.703, 23.866], [4.039, 8.951, 23.443], [6.703, 7.203, 22.344], [0.954, 5.449, 18.389], [0.039, 5.459, 21.854], [5.148, 8.902, 19.756], [7.814, 1.953, 22.055], [3.961, 8.659, 17.974], [9.056, 3.782, 19.974], [7.508, 3.696, 18.4], [1.454, 3.703, 22.338], [2.379, 3.698, 18.475], [8.146, 7.202, 23.868], [5.335, 0.205, 23.816], [7.815, 5.454, 22.055], [6.329, 1.922, 18.18], [4.983, 1.952, 19.708], [7.817, 8.952, 22.056], [5.335, 3.705, 23.818], [4.038, 5.452, 23.444], [1.656, 6.936, 16.492], [1.12, 3.67, 20.17], [4.039, 1.952, 23.445], [7.701, 0.386, 18.36], [6.518, 7.361, 20.167], [0.04, 8.957, 21.855], [5.288, 5.458, 21.86], [3.891, 7.251, 20.015], [0.086, 3.704, 23.81], [2.894, 3.704, 23.866], [9.326, 7.439, 16.504], [6.44, 0.191, 20.159], [10.236, 2.002, 19.7], [6.381, 3.597, 20.167], [6.704, 0.202, 22.344], [9.159, 0.101, 19.745], [3.527, 5.449, 18.228], [4.625, 5.412, 15.071], [2.894, 0.202, 23.866], [2.39, 7.183, 18.389], [0.039, 1.958, 21.853], [2.568, 8.953, 22.052], [1.186, 0.251, 20.214], [9.29, 5.453, 23.44], [6.703, 3.703, 22.344], [5.288, 1.958, 21.86], [2.438, 0.33, 18.308], [9.167, 7.404, 19.497], [2.893, 7.203, 23.865], [10.484, 9.02, 19.788], [2.566, 5.453, 22.054], [1.968, 10.477, 14.853], [5.155, 8.969, 16.387], [2.552, 3.238, 14.82], [8.449, 4.329, 13.956], [6.622, 4.142, 16.476], [1.453, 1.644, 14.766], [9.905, 4.646, 14.876], [8.925, 10.085, 16.978], [0.147, 5.71, 16.466], [6.585, 8.99, 18.102], [9.54, 9.033, 15.764], [5.968, 1.795, 14.681], [6.048, 0.137, 15.787], [1.102, 1.902, 18.227], [2.729, 10.316, 13.229], [0.588, 9.395, 15.0], [7.626, 2.783, 14.054], [2.594, 6.572, 13.227], [6.436, 5.523, 18.562], [8.429, 9.092, 14.379], [1.162, 7.23, 20.195], [3.974, 8.255, 14.993], [4.329, 2.646, 15.265], [4.099, 6.792, 14.133]]}, "structure_after_r2SCAN": {"cell_angstrom": [10.5, 10.5, 29.0], "elements": "O O Si Si O O O O O Si O O O Si Si Si O O Si O Si O O Si O Si O Si O O O O O O O Si Si O Si O Si Si Si O O O Si Si O Si O O O O Si O O Si O O O O O O Si O O O O O Si O Hf O O O O Hf Hf Hf O O O O O Hf O Hf O Hf O O O O Hf Hf O O Hf O O O Hf Hf Hf O O O O Hf O O Hf O O Hf Hf O O O O O O O O Hf O Hf O O O O Hf O O O Hf Hf O Hf O O Hf O Ge Zr Zr Ge O O O O Zr O Ge Zr O O O O O O O O O O O Ge", "tags": "010111000101001111101011001110110110000000100001010000011011101101010011221212221111212121112222121211121222112221121122122111121112122122211212111111111111111111111111", "positions_angstrom": [[4.548, 9.423, 6.173], [9.877, 3.528, 9.21], [1.286, 8.733, 8.782], [0.451, 2.389, 9.685], [5.123, 1.303, 13.037], [3.639, 0.901, 10.771], [8.358, 1.677, 8.343], [8.595, 7.397, 7.637], [8.01, 4.345, 7.448], [4.119, 6.793, 10.048], [7.079, 8.586, 5.684], [10.215, 1.22, 10.53], [4.397, 6.359, 8.56], [4.321, 5.8, 7.064], [5.781, 8.19, 11.845], [4.077, 0.332, 12.285], [9.158, 9.124, 9.684], [8.956, 4.727, 12.159], [9.577, 6.097, 11.62], [0.946, 1.65, 8.325], [9.366, 7.597, 9.073], [2.76, 8.645, 8.095], [5.935, 1.33, 9.573], [2.991, 3.768, 11.138], [8.089, 6.135, 5.457], [7.242, 4.876, 6.104], [7.301, 8.631, 12.032], [4.398, 1.844, 9.685], [4.83, 9.454, 11.933], [6.336, 0.711, 5.201], [5.528, 7.462, 10.394], [2.86, 7.672, 10.658], [6.229, 2.314, 7.241], [5.256, 6.984, 12.774], [2.79, 3.772, 12.694], [0.662, 1.818, 6.714], [0.393, 9.435, 6.107], [3.767, 2.085, 8.175], [6.037, 2.273, 5.643], [2.039, 2.406, 6.139], [8.977, 3.139, 7.912], [6.831, 1.205, 8.241], [10.155, 10.095, 10.605], [0.237, 0.528, 5.808], [6.647, 10.227, 7.62], [4.456, 2.57, 5.502], [3.451, 2.866, 6.758], [8.707, 8.73, 12.827], [1.895, 8.942, 5.666], [2.177, 6.543, 11.661], [9.952, 2.892, 6.63], [6.951, 3.549, 5.132], [3.434, 4.455, 7.04], [9.718, 8.455, 5.514], [8.378, 7.651, 6.049], [4.348, 3.301, 10.406], [1.688, 3.177, 10.376], [3.227, 8.516, 6.521], [2.995, 10.649, 16.159], [0.715, 6.008, 11.41], [9.698, 9.797, 12.11], [3.613, 6.975, 6.193], [7.237, 5.702, 14.146], [3.258, 5.449, 10.853], [6.135, 9.835, 6.123], [8.9, 6.519, 10.191], [0.512, 7.299, 8.959], [9.421, 7.28, 12.713], [0.296, 9.447, 7.721], [5.799, 5.492, 6.498], [6.259, 5.684, 15.459], [1.148, 9.594, 10.146], [1.471, 0.491, 22.125], [5.306, 9.245, 21.646], [3.614, 2.358, 17.971], [0.103, 0.495, 23.598], [3.883, 3.983, 19.832], [9.308, 2.24, 23.226], [1.471, 7.491, 22.124], [9.308, 9.239, 23.228], [6.412, 7.214, 16.14], [8.854, 2.358, 17.962], [1.78, 4.355, 16.252], [8.972, 5.562, 17.717], [5.351, 7.494, 23.604], [7.69, 7.314, 17.998], [8.163, 0.49, 23.654], [4.938, 5.748, 19.594], [2.583, 2.241, 21.842], [10.143, 5.742, 19.612], [3.948, 0.352, 19.468], [1.352, 9.307, 18.078], [0.104, 7.494, 23.599], [8.163, 3.991, 23.652], [4.056, 9.239, 23.229], [6.72, 7.491, 22.13], [1.024, 5.753, 18.206], [0.056, 5.747, 21.641], [5.195, 9.147, 19.544], [7.831, 2.241, 21.842], [4.103, 8.796, 17.716], [9.083, 4.043, 19.777], [7.555, 3.95, 18.216], [1.471, 3.991, 22.125], [2.429, 3.994, 18.314], [8.162, 7.49, 23.655], [5.352, 0.493, 23.603], [7.832, 5.742, 21.841], [6.356, 2.203, 17.969], [5.016, 2.223, 19.499], [7.834, 9.24, 21.842], [5.352, 3.993, 23.604], [4.055, 5.74, 23.23], [1.751, 7.169, 16.266], [1.138, 3.974, 19.969], [4.056, 2.24, 23.231], [7.725, 0.647, 18.155], [6.539, 7.59, 19.958], [0.057, 9.245, 21.642], [5.305, 5.746, 21.647], [3.92, 7.53, 19.826], [0.103, 3.992, 23.597], [2.911, 3.992, 23.652], [9.402, 7.658, 16.404], [6.469, 0.467, 19.929], [10.252, 2.267, 19.499], [6.411, 3.879, 19.955], [6.72, 0.49, 22.131], [9.182, 0.37, 19.549], [3.59, 5.721, 18.03], [4.639, 5.628, 14.996], [2.911, 0.49, 23.653], [2.445, 7.453, 18.185], [0.056, 2.246, 21.64], [2.584, 9.241, 21.838], [1.21, 0.536, 19.989], [9.307, 5.741, 23.227], [6.72, 3.991, 22.13], [5.305, 2.246, 21.646], [2.441, 0.638, 18.129], [9.212, 7.663, 19.312], [2.91, 7.491, 23.652], [10.517, 9.29, 19.575], [2.583, 5.741, 21.84], [1.974, 10.672, 14.742], [5.318, 9.15, 16.2], [2.512, 3.396, 14.704], [8.464, 4.46, 13.863], [6.667, 4.33, 16.246], [1.389, 1.815, 14.647], [9.907, 4.846, 14.758], [9.078, 10.314, 16.877], [0.225, 5.941, 16.29], [6.697, 9.213, 17.91], [9.62, 9.239, 15.662], [5.986, 2.067, 14.7], [6.18, 0.41, 15.782], [1.121, 2.208, 18.033], [2.749, 10.495, 13.152], [0.633, 9.542, 14.826], [7.682, 2.91, 13.984], [2.519, 6.664, 13.218], [6.487, 5.777, 18.317], [8.436, 9.193, 14.334], [1.195, 7.52, 19.988], [4.143, 8.518, 14.743], [4.277, 2.848, 15.196], [4.056, 6.966, 14.045]]}, "run_times": ["melt and quench of 2 cells with the learned potential PET-MAD, 64 runs (168 atoms): 2,109 to 6,136 s each on 4 vCPUs (AMD EPYC, Intel Xeon).", "r²SCAN relaxation, 128 runs (168 atoms): 109 to 1,569 s each on 16 vCPUs (AMD EPYC, Intel Xeon).", "HSE06 single point, 4 runs (168 atoms): 424 to 1,477 s each on 16 vCPUs (AMD EPYC, Intel Xeon)."]}